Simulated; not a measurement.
{"formula": "Pr3Ga3Ge2O10S3", "space_group": "P-62c", "property": "the gap in a hybrid whose exact exchange follows the crystal's screening at every distance", "method": {"name": "a range-separated dielectric-dependent hybrid, starting from the crystal as relaxed in r²SCAN", "program": "dft", "run_in": "DD-RSH-CAM", "in_general": "DD-RSH-CAM (Chen et al., 2018, Phys. Rev. Materials 2, 073803) has full exact exchange at short range, and at long range a share 1/ε∞, by r²SCAN. Elements beyond Ni bring spin–orbit coupling, except beside some lanthanides. Zero-point motion is omitted. On 37 semiconductors without O or Cu, at measured cells, its mean error was 0.16 eV, and plain HSE06's 0.22. Many oxides' gaps are 0.5 to 1 eV too wide. The DFT code gives the permittivity, the screening and the levels. Our own scripts fit the range, and find the band edges, taking levels between the k-mesh's points from a like hybrid of shorter range.", "caveats": ["The starting structure is from Yan et al., Dalton Transactions, 2025, doi:10.1039/d5dt01100k, with one misprinted coordinate corrected.", "Our PAW files hold the 4f electrons of Pr in the core, as those of a trivalent ion, so its 4f moments and levels are left out unless a method treats that shell by name."]}, "notes": ["The DFT code calculated the crystal as relaxed in r²SCAN, with no atom moved, and made its orbitals self-consistent in the dielectric-dependent hybrid DD-RSH-CAM. Here its share of exact exchange falls from 100% at short range to 23.9% at long range, and the rest is PBE's. The share is half way down when two electrons are 0.36 Å apart.", "The 4f electrons of Pr are held in the core, so this is the gap between the other bands, and any 4f level inside it is missed. The hybrid's stated error wasn't measured on such crystals.", "The DFT code can't include spin–orbit coupling with that core."], "values": {"band_gap_by_DD-RSH-CAM_in_eV": 5.64, "excess_of_the_least_direct_gap_over_the_band_gap_by_DD-RSH-CAM_in_eV": null, "electronic_permittivity_by_r²SCAN": 4.19, "inverse_range_of_the_screening_in_Å⁻¹": 1.32}, "structure": {"cell": {"a": 10.102, "c": 7.416}, "sites": [["Pr", "6h", 0.0299, 0.3851, 0.25], ["Ga", "6g", 0.8103, 0, 0], ["Ge", "4f", "1/3", "2/3", 0.008], ["O", "2c", "1/3", "2/3", 0.25], ["O", "6g", 0.177, 0, 0], ["O", "12i", 0.1599, 0.5043, 0.536], ["S", "6h", 0.0183, 0.6925, 0.25]], "relaxed_in": "r²SCAN", "starting_structure": "a measured one, from a paper's table"}, "notes_on_the_results": {"notes": ["The share at long range is the inverse of the electronic permittivity, which by perturbation theory in r²SCAN is 4.19, the mean of the principal values 4.03, 4.03 and 4.50.", "The inverse range, μ = 1.32 Å⁻¹, is fitted to the screening, as calculated at 1506 wavevectors in the random-phase approximation on r²SCAN's bands.", "Band gap in DD-RSH-CAM, without spin–orbit coupling: 5.64 eV. Whether it is direct is left open, since the calculated cell is nearly 2 copies of a smaller one, whose bands it folds together."]}, "run_times": {"this_calculation": ["r²SCAN DFPT permittivity and Born charges with their ground state (42 atoms, 3×3×3 k-mesh, 6×6×6 k-mesh for the field's response in a reduced basis): 8.1 min on 16 vCPUs (AMD EPYC).", "RPA@r²SCAN dielectric matrix at one q-point with its ground state (42 atoms, 2 k-points, 2,734 empty bands, 100 eV screening cutoff): 8.8 min on 16 vCPUs (Intel Xeon).", "DD-RSH-CAM single point (42 atoms, 12 k-points): 5.3 min on 16 vCPUs (Intel Xeon).", "DD-RSH-CAM's screened stand-in single point with band energies (42 atoms, 12 k-points, bands at 4 k-points): 9.2 min on 16 vCPUs (Intel Xeon).", "Together these used 8.4 vCPU-hours."]}}